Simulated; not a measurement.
{"formula": "YInSe2", "space_group": "R-3m", "property": "infrared spectrum", "method": {"name": "r²SCAN+rVV10, from the harmonic vibrations at Γ and the Born charges, with the response to a field in r²SCAN", "program": "dft", "known_error": "In our tests of r²SCAN on 200 measured infrared and Raman lines of 41 crystals, half of the frequencies were within 1.6% and nine in ten within 7%, soft ones worst, but no intensity was compared with a measurement."}, "notes": ["By symmetry, the optical modes are A1g + Eg, seen in Raman spectra alone; and 2A2u + 2Eu, seen in infrared spectra alone.", "Only a few kinds of bond are examined in naming a mode's motion, so it may also stretch others.", "The lines are at their harmonic, transverse frequencies. Stability away from Γ wasn't calculated. Intensities are areas, averaged over directions and for a mole of the formula as it's written. A relative one has the largest as 100, and is null where symmetry forbids the line. Brackets give the direction of the field that is absorbed. Only the main shares of the kinetic energy are given."], "caution": "The crystal's structure or ground state is in some doubt; see the notes after the results.", "structure": {"cell": {"a": 4.107, "c": 23.024}, "sites": [["Y", "3a", 0, 0, 0], ["In", "3b", 0, 0, 0.5], ["Se", "6c", 0, 0, 0.2633]], "relaxed_in": "r²SCAN+rVV10", "starting_structure": "a calculated one, made by putting other elements into a structure from the Materials Project or the Crystallography Open Database and relaxing it with the learned potential PET-OMat"}, "values": {"infrared_active_lines": 4, "strongest_line_cm-1": 150, "its_intensity_km_per_mol": 785, "total_intensity_km_per_mol": 1333, "highest_polar_longitudinal_frequency_cm-1": 230, "lines": [{"frequency_cm-1": 47, "symmetry": "Eu (⊥ c)", "relative_intensity": 11, "raman_active": false, "kinetic_energy": "In 68%, Se 19%"}, {"frequency_cm-1": 68, "symmetry": "A2u (∥ c)", "relative_intensity": 38, "raman_active": false, "kinetic_energy": "In 62%, Se 37%"}, {"frequency_cm-1": 128, "symmetry": "Eg", "relative_intensity": null, "raman_active": true, "kinetic_energy": "Se 100%"}, {"frequency_cm-1": 150, "symmetry": "Eu (⊥ c)", "relative_intensity": 100, "raman_active": false, "kinetic_energy": "Y 63%, Se 37%", "motion": "stretches Y–Se"}, {"frequency_cm-1": 160, "symmetry": "A1g", "relative_intensity": null, "raman_active": true, "kinetic_energy": "Se 100%"}, {"frequency_cm-1": 204, "symmetry": "A2u (∥ c)", "relative_intensity": 21, "raman_active": false, "kinetic_energy": "Y 75%, Se 19%", "motion": "stretches Y–Se"}]}, "ground_state": {"method": "r²SCAN+rVV10", "program": "dft", "energy_above_hull_meV_per_atom": 33, "magnetic_order": "none"}, "notes_on_the_results": {"notes": ["The Born charges, as means over directions and each element's atoms, are 3.67 for Y, 2.51 for In and −3.09 for Se. A line's dipole needn't follow from the mean Born charges, since their principal values run from 1.97 to 3.58 for In.", "The remaining notes are on the crystal's structure and ground state.", "At its size, the gap in r²SCAN+rVV10 is typically 20 to 40% too narrow, by our tests, and can be under half the real one."]}, "run_times": {"this_property": ["r²SCAN+rVV10 finite-difference Γ-point phonons with their ground state (4 atoms, 196 k-points): 14 s on 16 vCPUs (Intel Xeon).", "r²SCAN DFPT permittivity and Born charges with their ground state (4 atoms, 196 k-points, further k-points of its own for the field's response): 52 s on 4 vCPUs (AMD EPYC).", "Together these used 7.2 vCPU-minutes."]}}